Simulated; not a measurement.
{"formula": "Ba4Sn2F", "space_group": "I4/mmm", "property": "relaxed structure and formation energy", "method": {"name": "r²SCAN", "program": "dft", "known_error": "On alloys and other crystals with few anions or none in our tests, it missed measured formation enthalpies by 0.05 eV per atom and volumes by 1.5% on average. Its competing phases and elements may have used any of our builds. Put on one zero, their energies agreed within 0.13 meV per atom in nine of ten, but about one magnetic run in fifty ended in another state."}, "notes": ["A learned potential took the relaxation's first steps, and DFT finished it. No distortion of lower symmetry was looked for, except any that an order of spins or orbitals brings, so the crystal may be unstable against one.", "The values with spin–orbit coupling rest on a further run, with no atom moved. All the others leave it out.", "The hull is built from a list of measured and predicted phases of these elements, in the same method. Most of those were relaxed by a learned potential and then loosely by DFT, which in a few left the potential's cell as it was.", "The states at the Fermi level are averaged over about 0.1 eV.", "A label such as Ba1 counts that element's sites, in the structure's order.", "The formation energy is relative to bcc Ba, grey Sn and F₂ molecules.", "Our list of phases has no other structure of this formula, so none was compared."], "structure": {"cell": {"a": 5.35, "c": 18.894}, "sites": [["Ba", "4c", 0, 0.5, 0], ["Ba", "4e", 0, 0, 0.1824], ["Sn", "4e", 0, 0, 0.3694], ["F", "2a", 0, 0, 0]], "relaxed_in": "r²SCAN", "before_relaxation": {"source": "a calculated one from the Alexandria database", "space_group": "I4/mmm", "cell": {"a": 5.399, "c": 18.963}, "sites": [["Ba", "4c", 0, 0.5, 0], ["Ba", "4e", 0, 0, 0.183], ["Sn", "4e", 0, 0, 0.3696], ["F", "2a", 0, 0, 0]]}}, "values": {"formation_energy_eV_per_atom": -1.429, "energy_above_hull_meV_per_atom": 83, "cohesive_energy_eV_per_atom": 3.65, "band_gap_eV": 0.0, "states_at_fermi_level_per_eV_per_atom": 0.56, "unenhanced_sommerfeld_coefficient_mJ_per_K2_per_mol_of_atoms": 1.32, "density_g_per_cm3": 4.95, "volume_Å3_per_atom": 38.62, "magnetic_order": "none", "formation_energy_with_spin_orbit_eV_per_atom": -1.433, "band_gap_with_spin_orbit_eV": 0.0, "states_at_fermi_level_with_spin_orbit_per_eV_per_atom": 0.57, "dimensions_of_bonding": 3, "is_polar": false, "nearest_neighbours_Å": {"Ba–F": 2.67, "Ba–Sn": 3.53}, "neighbours": {"Ba1": "2 F at 2.67 Å (180° apart) and 4 Sn at 3.64 Å", "Ba2": "1 F at 3.45 Å and 5 Sn (1 at 3.53 and 4 at 3.91 Å)", "Sn": "9 Ba (1 at 3.53, 4 at 3.64 and 4 at 3.91 Å)", "F": "6 Ba (4 at 2.67 and 2 at 3.45 Å)"}, "shortest_distances_of_other_pairs_Å": {"Ba–Ba": 3.78}, "lowest_mixture_of_other_formulas": [{"formula": "Ba2Sn", "space_group": "Pnma", "share_of_atoms": 0.429, "formation_energy_eV_per_atom": -0.769, "structure_is_from": "the Materials Project"}, {"formula": "Ba3Sn2", "space_group": "P4_32_12", "share_of_atoms": 0.357, "formation_energy_eV_per_atom": -0.802, "structure_is_from": "the Materials Project"}, {"formula": "BaF2", "space_group": "Fm-3m", "share_of_atoms": 0.214, "formation_energy_eV_per_atom": -4.183, "structure_is_from": "the Materials Project"}], "energy_above_that_mixture_meV_per_atom": 83}, "notes_on_the_results": {"notes": ["No lower state came from starting with parallel or opposed spins."]}, "run_times": {"relaxation_and_ground_state": ["The learned potential PET-MAD, first guess at the structure, which DFT may not use (7 atoms): 10 s on 4 vCPUs (AMD EPYC).", "r²SCAN single point, 6 runs (7 atoms): from 8 s (243 k-points, light settings) to 24 s (243 k-points, spin-polarised, light settings) on 4 vCPUs (AMD EPYC), summing to 90 s.", "r²SCAN single point, 4 runs (14 atoms, 128 k-points, spin-polarised, light settings): 10 to 14 s each on 16 vCPUs (AMD EPYC), summing to 46 s.", "r²SCAN relaxation (7 atoms, 147 k-points, 6 steps): 17 s on 4 vCPUs (AMD EPYC).", "r²SCAN relaxation (7 atoms, 392 k-points, 4 steps): 11 s on 16 vCPUs (AMD EPYC).", "r²SCAN single point with band energies (7 atoms, 243 k-points, bands at 87 k-points): 19 s on 4 vCPUs (AMD EPYC).", "r²SCAN single point with density of states (7 atoms, 64 k-points, 512-point k-mesh for the density of states): 16 s on 4 vCPUs (AMD EPYC).", "r²SCAN+SOC single point with density of states (7 atoms, 64 k-points, 512-point k-mesh for the density of states): 13 s on 16 vCPUs (AMD EPYC).", "Together these used 29 vCPU-minutes."]}}